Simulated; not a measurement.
{"subject": "Segregation of P in place of Co to the coincidence interface of Si-terminated CoSi2(111) with N-terminated wurtzite AlN(000-1)", "series": ["Guests in place of Co at the coincidence interface of Si-terminated CoSi2(111) with N-terminated wurtzite AlN(000-1), in which the guest changes", "P in place of Co at the interfaces of CoSi2 (fluorite), in which the other material or the faces that meet changes"], "method": "Plane-wave PAW r²SCAN, at a cutoff of 510 eV, with no spin–orbit coupling, zero-point energy or entropy. The periodic cell has 212 sites and one guest for every 1.10 nm² of the interface, 11.3 Å from its images. Its size is fixed, and its second interface, whose atoms are held, is 12.4 Å away across the CoSi2. The learned potential PET-MAD proposed forms at the interface from 63 starts. r²SCAN relaxed 10 of those forms, mostly the likeliest to be lowest. The perfect crystal, in a cell of 96 sites, was searched likewise. Throughout, the perfect crystal included, the guest replaces one Co atom. It may prefer another sort of site, which isn't compared here. A guest beside a vacancy wasn't tried, and a large one may lie lower there. Nor was it tried on the sites of the AlN or inside that, where it may lie lower. Relaxations ran to 0.015 eV/Å, looser than the program's default, on 4 k-points with a Gaussian smearing of 0.25 eV. Each energy is a single point on 25 k-points, at a smearing of 0.15 eV, with a search for lower electronic states, extrapolated to no smearing. In those the program solves a few k-points and interpolates to the rest, which isn't its default, and the search's trials take a coarser mesh. The other cells' meshes are about as dense. The other methods are such single points on r²SCAN's lowest structures, scaled to their own volume of CoSi2: PBEsol (480 eV, lengths × 0.9993) and RPBE (480 eV, lengths × 1.0144). Neighbours are an element's atoms up to 1.25 times as far as its nearest. A Bader charge is left out where the program warned that the basins are ill-defined. A segregation energy is a form's energy less that of the guest's lowest form in the perfect crystal, so a negative one means that the interface binds it. Whether the guest would dissolve or precipitate isn't tested.", "known_errors": "In our tests on 6 cases at interfaces, twice the area moved the lowest segregation energy by 0.04 eV on average (8% of the mean size, and at most 0.11 eV), and the change in the work of separation by 0.07 eV on average (8% of the mean size, and at most 0.18 eV). Harder searches on other potentials found a form over 0.05 eV lower, in the bulk or at the interface, in none of 20 random cases, and on the faces in 4 of 20. None of those tests had a compound wire or SiO2. ", "lab_check": "Too few measurements could be compared to pass or fail our segregation energies at interfaces. Against the only one, a loosely measured enthalpy at Al's interface with Al₂O₃, r²SCAN bound the guest too weakly, by 57% of the measured size.", "clean_interface": {"method": "r²SCAN", "surface_cells_of_wire_and_partner": [9, 13], "angle_between_their_shortest_lattice_vectors_deg": 13.9, "wire_strain_percent": 0, "partner_principal_strains_percent": [0.7, 0.7], "wire_thickness_A": 12.4, "partner_thickness_A": 10.2, "wire_atoms_in_a_full_layer": 27, "wire_atoms_added_at_the_interface": 0, "wires_outer_layers": [{"atoms": 27, "spacing_from_the_partners_first_layer_A": 2.49}], "pairs_across_the_interface": {"Co-Al": {"shortest_A": 2.85, "within_2.96_A": {"pairs_per_nm2": 0.9, "mean_A": 2.85}}, "Co-N": {"shortest_A": 2.1, "within_2.36_A": {"pairs_per_nm2": 2.7, "mean_A": 2.16}}, "Si-Al": {"shortest_A": 2.71, "within_2.78_A": {"pairs_per_nm2": 5.4, "mean_A": 2.74}}, "Si-N": {"shortest_A": 1.81, "within_2.18_A": {"pairs_per_nm2": 9.1, "mean_A": 1.85}}}, "a_layer_of_the_wire": "It has 3 planes, over which its values are means. The outermost plane is 1.77 Å from the partner's first layer.", "work_of_separation_J_m2": 3.28, "work_of_adhesion_against_a_perfect_face_J_m2": 3.28, "work_of_parting_one_layer_within_the_wire_J_m2": 2.78, "found_by": "learned potentials' searches over translations and the number of the wire's formula units, with the lowest forms relaxed in r²SCAN. The orientation and termination were chosen, and the interface was kept sharp."}, "in_the_perfect_crystal": [{"form": "in place of Co", "r²SCAN": {"site_without_the_guest": {"neighbours": "8 Si at a mean 2.30 Å", "Voronoi_volume_A3": 10.6}, "guest_to_neighbours_A": {"Si": [2.45, 2.45, 2.46, 2.46, 2.46, 2.46, 2.46, 2.46]}, "guest_Voronoi_volume_A3": 12.8, "largest_move_of_the_host_A": 0.15, "guest_Bader_charge_e": -1.69}}], "at_the_interface": [{"form": "in place of Co, 1.5 Å from the plane", "such_places_per_nm2": 0.91, "r²SCAN": {"site_without_the_guest": {"neighbours": "1 N at a mean 2.19 Å, 7 Si at a mean 2.49 Å and 3 Al at a mean 3.24 Å", "Voronoi_volume_A3": 12.5}, "guest_off_that_site_A": 0.7, "guest_to_neighbours_A": {"Si": [2.28, 2.42, 2.42, 2.46, 2.51, 2.76], "N": [2.88, 3.22, 3.38], "Al": [3.08, 3.78]}, "guest_Voronoi_volume_A3": 15.2, "largest_move_of_the_host_A": 0.8, "guest_Bader_charge_e": -1.46, "segregation_energy_eV": -0.34}}, {"form": "in place of Co, 1.1 Å from the plane", "such_places_per_nm2": 0.91, "r²SCAN": {"site_without_the_guest": {"neighbours": "1 N at a mean 2.18 Å, 7 Si at a mean 2.41 Å and 3 Al at a mean 3.20 Å", "Voronoi_volume_A3": 11.3}, "guest_off_that_site_A": 0.49, "guest_to_neighbours_A": {"Si": [2.26, 2.26, 2.35, 2.36, 2.75], "N": [2.74, 3.03, 3.32], "Al": [2.88]}, "guest_Voronoi_volume_A3": 14.1, "largest_move_of_the_host_A": 0.48, "guest_Bader_charge_e": -1.73, "segregation_energy_eV": -0.17}}, {"form": "in place of Co, 1.4 Å from the plane", "such_places_per_nm2": 0.91, "r²SCAN": {"site_without_the_guest": {"neighbours": "1 N at a mean 2.10 Å and 7 Si at a mean 2.49 Å", "Voronoi_volume_A3": 12.3}, "guest_off_that_site_A": 1.29, "guest_to_neighbours_A": {"Si": [2.24, 2.35, 2.45, 2.54], "Co": [2.35], "N": [2.94, 3.11, 3.29], "Al": [2.97]}, "guest_Voronoi_volume_A3": 14.8, "largest_move_of_the_host_A": 0.96, "guest_Bader_charge_e": -1.28, "segregation_energy_eV": -0.05}}, {"form": "in place of Co, 2.3 Å from the plane (the roomiest site)", "such_places_per_nm2": 0.91, "r²SCAN": {"site_without_the_guest": {"neighbours": "7 Si at a mean 2.34 Å and 4 Co at a mean 3.34 Å", "Voronoi_volume_A3": 12.7}, "guest_off_that_site_A": 0.92, "guest_to_neighbours_A": {"Co": [2.2, 2.35], "Si": [2.21, 2.23, 2.37, 2.48]}, "guest_Voronoi_volume_A3": 13.6, "largest_move_of_the_host_A": 0.57, "segregation_energy_eV": -0.05}}, {"form": "in place of Co, 2.0 Å from the plane", "such_places_per_nm2": 0.91, "r²SCAN": {"site_without_the_guest": {"neighbours": "7 Si at a mean 2.28 Å", "Voronoi_volume_A3": 11.5}, "guest_off_that_site_A": 0.51, "guest_to_neighbours_A": {"Si": [2.26, 2.28, 2.32, 2.35, 2.44, 2.54], "N": [3.03, 3.12, 3.3], "Al": [3.08]}, "guest_Voronoi_volume_A3": 13.2, "largest_move_of_the_host_A": 0.42, "guest_Bader_charge_e": -1.89, "segregation_energy_eV": 0.18}}, {"form": "in place of Co, 2.0 Å from the plane", "such_places_per_nm2": 0.91, "r²SCAN": {"site_without_the_guest": {"neighbours": "7 Si at a mean 2.28 Å and 7 Co at a mean 3.61 Å", "Voronoi_volume_A3": 11.7}, "guest_off_that_site_A": 0.37, "guest_to_neighbours_A": {"Si": [2.3, 2.31, 2.37, 2.41, 2.42, 2.6, 2.71], "N": [2.89, 3.27, 3.35], "Al": [3.13]}, "guest_Voronoi_volume_A3": 13.3, "largest_move_of_the_host_A": 0.32, "guest_Bader_charge_e": -1.84, "segregation_energy_eV": 0.52}}, {"form": "in place of Co, 2.1 Å from the plane (the tightest site)", "such_places_per_nm2": 0.91, "r²SCAN": {"site_without_the_guest": {"neighbours": "7 Si at a mean 2.25 Å and 2 Co at a mean 3.28 Å", "Voronoi_volume_A3": 11.1}, "guest_off_that_site_A": 0.43, "guest_to_neighbours_A": {"Si": [2.26, 2.29, 2.33, 2.43, 2.44, 2.5, 2.57], "N": [3.0, 3.16, 3.35], "Al": [3.12]}, "guest_Voronoi_volume_A3": 12.9, "largest_move_of_the_host_A": 0.34, "guest_Bader_charge_e": -1.89, "segregation_energy_eV": 0.79}}], "lowest_form": {"segregation_energy_eV": {"r²SCAN": -0.34, "PBEsol": -0.21, "RPBE": -0.45}, "agreement": "The methods agree on the sign. In r²SCAN, PBEsol and RPBE the interface binds the guest. They span 0.24 eV, or 53% of the largest."}, "cohesion": {"method": "The cell is parted between its two materials by 13 Å of vacuum, with a dipole correction, and relaxed. The change in the work of separation is the guest's energy on the faces less that in its lowest form at the interface (Rice and Wang's measure), so a positive one strengthens it and a negative one embrittles it. This is ideal brittle parting, with no plasticity, and it matters only as far as the guest gathers there. r²SCAN relaxed 6 of the potential's forms on the faces. The two materials stay joined at the cell's second interface.", "lab_check": "This sort missed its lab check, of the sign of a guest's effect on adhesion. With the guest in the lowest form that counted on either face, r²SCAN (in some cases r²SCAN+rVV10) had the right sign in 12 of 13 cases where it lowers a measured adhesion, and in 6 of 11 where it raises one (3 of 11 before we found values on oxides' faces unsound, and stopped counting them). With the guest kept on the wire's face those were 9 of 13 and 9 of 11. Most of the measurements are loose, and a bare face can be far more reactive than a real one.", "doubts": ["Some of these results are doubtful; see the notes after them."], "with_the_guest_on_the_face_of_the_wire": {"form": "in place of Co, 0.3 Å beneath the outermost plane of the face of CoSi2", "r²SCAN": {"site_without_the_guest": {"neighbours": "7 Si at a mean 2.29 Å"}, "guest_off_that_site_A": 0.4, "guest_to_neighbours_A": {"Si": [2.38, 2.38, 2.38, 2.54, 2.54, 2.55, 2.82]}, "largest_move_of_the_host_A": 0.22, "guest_Bader_charge_e": -1.34, "change_in_work_function_eV": -0.21, "segregation_energy_eV": -1.78}, "change_in_work_of_separation_eV_per_guest": {"r²SCAN": -1.44, "PBEsol": -1.5, "RPBE": -1.16}, "at_this_coverage": {"r²SCAN": {"J_m2": -0.21, "percent_of_the_clean_work": -6.4}}, "agreement": "The methods agree on the sign. In r²SCAN, PBEsol and RPBE it lowers the work of this parting, which may not be the easiest. They span 0.34 eV, or 23% of the largest."}, "with_the_guest_on_the_face_of_the_other_material": "No form there counted, so there's no value, though that parting may be the easier one.", "notes_on_the_results": {"doubts": ["In r²SCAN, PBEsol and RPBE, on the faces, the cell without the guest is magnetic, and the guest can change its moments.", "The clean CoSi2 parts more easily within itself, so this isn't where the joint would break, and its own atoms may also gain by staying on the other face."]}}, "structure": {"about": "The lowest form at the interface, relaxed in r²SCAN, in Å, from the guest outwards. The interface is normal to z.", "cell": [[11.276, 0.0, 0.0], [-5.638, 9.765, 0.0], [-1.147, 0.171, 22.609]], "atoms": "P 0.00 0.00 0.00; Si -0.86 2.01 0.67; Si -1.91 -1.40 0.50; Si -1.99 0.80 -1.12; Si 2.20 0.65 -0.87; Si 0.20 -0.18 -2.50; Si 0.68 -2.56 -0.78; N 0.92 -0.55 2.67; Al -0.78 -0.05 2.98; N -1.19 1.75 2.42; N -2.08 -1.33 2.32; Si 2.62 -2.38 0.62; Si 0.66 3.54 -0.58; Co -1.44 -3.41 -0.47; Co 2.57 2.72 0.21; Co -3.71 -0.46 -0.48; Al 2.13 0.77 3.02; Co -1.59 0.84 -3.33; Co -2.48 2.87 -0.42; Co 0.32 -2.36 -3.03; Co 2.11 0.83 -3.14; N 1.77 2.50 2.42; Al 1.24 -2.28 3.05; Co 3.93 -0.89 -0.51; Si 3.90 0.91 0.78; Si -1.54 2.96 -2.46; Al 0.10 3.03 2.99; Si 2.34 2.89 -2.24; Si -4.08 1.39 0.70; Si 0.15 -4.32 0.70; N 0.05 -3.69 2.42; Si -3.48 -0.30 -2.72; Si 0.30 1.95 -3.99; Si -3.45 -2.60 -1.08; Si -1.55 -1.32 -4.07; Al -1.72 -3.12 2.88; N 3.92 0.34 2.47; N 2.95 -2.70 2.39; Si -1.62 -3.48 -2.68; Si 2.15 -1.33 -4.02; Al -2.92 2.23 3.10; Si 4.02 -0.22 -2.64; Si -1.17 4.67 0.51; Si 2.19 -3.55 -2.50; Al -3.85 -0.80 2.87; N -0.90 -0.03 4.88; Co 0.41 4.02 -2.88; N -4.19 1.00 2.48; Co 2.46 -4.38 -0.40; N -0.62 4.73 2.31; Si 4.21 -3.07 -1.01; Al 4.29 -1.46 2.92; Co -3.45 -2.43 -3.39; N 2.21 0.75 4.93; Al 0.89 -0.54 5.38; Si -3.92 3.75 0.89; N 1.29 -2.35 4.93; Al 3.07 3.66 2.96; Si -3.49 1.96 -3.95; Co 4.03 -2.39 -3.17; N 0.02 3.00 4.88; Si -5.65 0.62 -0.88; N -3.09 -4.34 2.32; Si -1.58 0.85 -5.57; Al -1.26 1.72 5.48; N -3.52 3.93 2.63; Si 2.17 0.84 -5.46; N -1.72 -3.07 4.80; Si 0.30 -2.42 -5.45; Si 4.04 1.94 -3.94; Al -2.17 -1.32 5.41; Si 0.35 -4.61 -3.89; Co -3.48 4.03 -2.90; N -2.99 2.21 4.96; N -3.89 -0.82 4.79; Si 5.94 -1.87 0.39; Al 1.76 2.49 5.48; Co -5.37 0.89 -3.13; Al 3.37 -4.48 3.02; Si -5.32 2.95 -2.11; Al -0.01 -3.56 5.52; Co 0.32 1.94 -6.31; Co -6.01 2.74 0.58; N 4.33 -1.53 4.83; Co -1.54 -1.32 -6.36; N 6.02 -1.98 2.26; Al 3.92 0.22 5.49; Si 0.32 4.07 -5.40; Co 2.16 -1.32 -6.31; Al 3.04 -2.78 5.49; N 3.06 3.73 4.89; Al -5.98 1.50 3.08; Si -3.43 -2.41 -5.63; Al -4.30 0.93 5.49; Si 0.32 -0.22 -7.07; Si 4.04 -2.40 -5.49; Al -0.43 4.74 5.45; Si 5.90 -1.30 -4.03; Si 4.07 -4.66 -3.88; Co 6.14 -4.02 -0.55; N 0.89 -0.54 7.30; Co -3.47 1.95 -6.23; Si 5.98 -3.49 -2.70; N 3.46 -4.52 4.90; Al -5.24 4.40 3.21; Al -3.04 -4.30 5.42; Si -3.47 4.08 -5.33; Al -3.45 3.96 5.53; N -6.45 3.19 2.58; N -1.29 1.71 7.35; Co 4.05 1.92 -6.22; Si -5.34 0.86 -5.47; Co 0.32 -4.59 -6.17; N -2.16 -1.33 7.30; Si -1.58 3.03 -7.01; Si -3.46 -0.22 -7.04; Al -0.85 -0.06 7.84; N -6.02 1.44 4.95; Al 6.42 -3.79 2.82; Si 2.20 3.00 -7.04; N 1.74 2.48 7.37; Si -1.57 -3.53 -7.01; Si 2.18 -3.52 -6.99; Si 4.06 -0.24 -7.03; N 0.01 -3.55 7.40; Al 2.17 0.72 7.92; Si -7.17 4.05 -0.79; Al 1.30 -2.27 7.94; N 3.92 0.20 7.38; Al 6.07 -2.05 5.41; N 3.05 -2.79 7.38; Al 0.00 2.95 7.94; N -5.20 4.45 5.04; N -4.32 0.92 7.38; Al -1.72 -3.06 7.95; Co 4.06 -4.62 -6.14; Co 5.93 -1.31 -6.27; N -0.43 4.72 7.36; Co -7.15 4.07 -3.06; Al -3.02 2.18 7.96; Si 0.32 1.93 -8.59; Si -1.57 -1.29 -8.61; Al -3.87 -0.83 7.93; N 6.49 -3.80 4.76; Si 2.16 -1.32 -8.60; N -3.02 -4.30 7.34; N -3.46 3.95 7.42; Al -6.51 3.19 5.53; Al 4.36 -1.54 7.94; Si 8.06 -4.59 0.52; Si -5.34 3.02 -7.00; Al 3.05 3.71 7.99; Si -3.45 1.98 -8.47; Si 4.09 1.93 -8.47; Si 0.27 -4.60 -8.43; N -0.86 -0.07 9.70; N 6.09 -2.06 7.32; Si 5.94 -3.52 -6.94; Al 3.47 -4.55 7.95; Co 0.30 -0.23 -9.80; Si -7.20 4.08 -5.41; Si 7.86 -4.69 -3.95; Co -1.58 3.05 -9.36; Co -3.45 -0.14 -9.41; Si -1.60 0.90 -9.92; N 2.16 0.73 9.84; Co -1.59 -3.51 -9.35; Co 2.25 2.98 -9.41; Al -6.05 1.44 7.99; N 1.32 -2.25 9.84; Co 2.11 -3.53 -9.34; Si 2.22 0.86 -9.93; Si 0.29 -2.45 -9.91; Co 4.08 -0.23 -9.38; N -0.05 2.92 9.83; N -6.50 3.19 7.42; Si 4.04 -4.57 -8.44; N -1.68 -3.07 9.84; Al 0.82 -0.50 10.42; Si 5.96 -1.29 -8.51; Al -5.20 4.45 8.00; N -3.05 2.15 9.85; N -3.83 -0.86 9.82; Al -1.31 1.61 10.41; Si 0.32 4.13 -9.81; Si -3.48 -2.39 -9.81; Al -2.07 -1.30 10.42; N 4.38 -1.54 9.84; Si 4.06 -2.44 -9.80; Al 1.68 2.50 10.51; Al 6.52 -3.81 7.93; Co 7.83 -4.63 -6.21; Al 0.08 -3.53 10.51; Al 3.86 0.18 10.48; Al 3.06 -2.78 10.40; Si -3.47 4.09 -9.83; Co -5.33 3.02 -9.37; Si -5.35 0.88 -9.85; N 3.45 -4.55 9.85; Al -4.33 0.85 10.51; Al -0.44 4.69 10.39; Co 5.94 -3.49 -9.20; N -6.06 1.43 9.90; Al -3.41 3.90 10.49; Al -3.01 -4.26 10.49; N -5.18 4.45 9.91; Al 6.11 -2.08 10.40; N 6.53 -3.84 9.83; Si 7.83 -4.61 -8.48; Al -6.49 3.20 10.62; Si -7.18 4.11 -9.84; N -8.23 3.70 9.89"}, "run_times": ["relaxations with the learned potential PET-MAD, which propose the guest's sites, 3 runs (96 to 212 atoms): 59 to 658 s each on 16 vCPUs (AMD EPYC, Intel Xeon).", "r²SCAN relaxation, 19 runs (96 to 212 atoms): 70 to 941 s each on 8 vCPUs (AMD EPYC, AMD EPYC 9755, Intel Xeon).", "r²SCAN single point, with a search for lower electronic states, in the DFT code, 2 runs (96 atoms): 358 to 477 s each on 8 vCPUs (AMD EPYC).", "PBEsol stresses of the perfect crystal, for its lattice, in the DFT code (3 atoms): 6 s on 16 vCPUs (AMD EPYC).", "PBEsol single point, with a search for lower electronic states, in the DFT code, 2 runs (96 atoms): 203 to 275 s each on 8 vCPUs (AMD EPYC).", "RPBE stresses of the perfect crystal, for its lattice, in the DFT code (3 atoms): 6 s on 16 vCPUs (AMD EPYC).", "RPBE single point, with a search for lower electronic states, in the DFT code, 2 runs (96 atoms): 225 to 438 s each on 8 vCPUs (AMD EPYC, Intel Xeon).", "r²SCAN single point, with a search for lower electronic states, in the DFT code, 6 runs (212 atoms): 1,184 to 7,180 s each on 16 vCPUs (AMD EPYC, Intel Xeon).", "r²SCAN single point, with a search for lower electronic states, in the DFT code, in which at least one calculation stopped for want of memory, 2 runs (212 atoms): 1,436 to 1,802 s each on 16 vCPUs (Intel Xeon).", "r²SCAN single point, with a search for lower electronic states, in the DFT code, 2 runs (212 atoms): 83 to 130 s each on one H100.", "r²SCAN single point, with a search for lower electronic states, in the DFT code (212 atoms): 1,479 s on 32 vCPUs (Intel Xeon).", "PBEsol single point, with a search for lower electronic states, in the DFT code, 2 runs (212 atoms): 24 to 90 s each on one H100.", "PBEsol single point, with a search for lower electronic states, in the DFT code (212 atoms): 445 s on 16 vCPUs (AMD EPYC).", "RPBE single point, with a search for lower electronic states, in the DFT code, 2 runs (212 atoms): 26 to 79 s each on one H100.", "RPBE single point, with a search for lower electronic states, in the DFT code, 2 runs (212 atoms): 35 to 84 s each on one H200.", "r²SCAN relaxation (212 atoms): 1,210 s on 16 vCPUs (AMD EPYC).", "r²SCAN relaxation, 7 runs (212 atoms): 33 to 46 s each on one H100.", "r²SCAN single point, with a search for lower electronic states, in the DFT code (212 atoms): 40 s on one H200.", "PBEsol single point, with a search for lower electronic states, in the DFT code (212 atoms): 91 s on one H200."]}